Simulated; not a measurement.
{"formula": "C22H32F12N8P2Pd", "space_group": "P-1", "property": "orbital make-up of the electronic states", "method": {"name": "r²SCAN+rVV10, with Löwdin's projections of the states", "program": "our DFT code", "known_error": "In our tests on 61 crystals, our DFT code and VASP agreed within 0.05 eV on a centre and 1 point on a share nine times in ten, but another choice of orbitals often changes a share by 10 to 60% of itself, and typically moves a centre by 0.1 eV, or by 0.3 for an early metal's d and 0.7 for a metal's p."}, "notes": ["Our DFT code projects the states on free atoms' orbitals, made orthogonal by Löwdin's method, and our own script averages over energy, so counts and shares are approximate.", "A shell's centre is the mean energy of the middle 80% of its filled states, over all its element's atoms, and its marks are the means around their 10% and 90% points. Its count includes its share of the bonds, so a formally empty shell has one too.", "Energies are from the valence-band top, and states are counted down to −12 eV. A shell may have gaps between its marks, so its centre is a mean and needn't be a level. Weight in a distant band can pull a mark far out, and the centre too.", "The shares of the highest filled and the lowest empty state are means over any states that are degenerate with them. Those within 0.3 eV can differ, since a flatter band nearby can outweigh that state.", "The rest of the states lies in shells that aren't named, such as most elements' outer s, or in no orbital, as between the atoms. Most metals' empty p shells aren't projected on, so their neighbours' counts and shares take in part of that weight.", "The remaining notes are on the crystal's structure and ground state.", "In a crystal of molecules, the gap in r²SCAN+rVV10 was typically 35 to 45% narrower than by G₀W₀ in our tests."], "caution": "Some of these results are doubtful; see the notes after them.", "structure": {"cell": {"a": 7.629, "b": 9.774, "c": 10.922, "alpha": 62.3, "beta": 76.76, "gamma": 92.08}, "sites": [["N", "2i", 0.0776, 0.6722, 0.1279], ["N", "2i", 0.1235, 0.8001, 0.2587], ["N", "2i", 0.1603, 0.7705, 0.8986], ["N", "2i", 0.2528, 0.0367, 0.1708], ["H", "2i", 0.0529, 0.1771, 0.2905], ["H", "2i", 0.0484, 0.5596, 0.348], ["H", "2i", 0.1258, 0.3273, 0.7068], ["H", "2i", 0.1223, 0.7208, 0.6731], ["H", "2i", 0.1326, 0.9206, 0.5537], ["H", "2i", 0.1826, 0.9944, 0.7326], ["H", "2i", 0.178, 0.4533, 0.1855], ["H", "2i", 0.2106, 0.2641, 0.0489], ["H", "2i", 0.2804, 0.5793, 0.8875], ["H", "2i", 0.2515, 0.6891, 0.4308], ["H", "2i", 0.3478, 0.8859, 0.698], ["H", "2i", 0.3992, 0.2463, 0.1203], ["H", "2i", 0.3724, 0.1769, 0.8771], ["H", "2i", 0.4127, 0.994, 0.321], ["H", "2i", 0.4379, 0.8424, 0.0513], ["H", "2i", 0.5026, 0.345, 0.8531], ["Pd", "1a", 0, 0, 0], ["C", "2i", 0.0195, 0.6672, 0.2667], ["C", "2i", 0.0786, 0.8021, 1.0038], ["C", "2i", 0.0934, 0.832, 0.667], ["C", "2i", 0.1322, 0.9481, 0.153], ["C", "2i", 0.1597, 0.5618, 0.1008], ["C", "2i", 0.2035, 0.88, 0.7439], ["C", "2i", 0.2105, 0.6236, 0.9557], ["C", "2i", 0.2358, 0.7957, 0.3426], ["C", "2i", 0.3258, 0.2019, 0.068], ["C", "2i", 0.3172, 0.9456, 0.2869], ["C", "2i", 0.4482, 0.2216, 0.9283], ["P", "2i", 0.393, 0.313, 0.4364], ["F", "2i", 0.185, 0.223, 0.493], ["F", "2i", 0.3166, 0.4767, 0.3959], ["F", "2i", 0.3837, 0.2861, 0.5949], ["F", "2i", 0.4034, 0.3396, 0.2757], ["F", "2i", 0.3996, 0.5947, 0.624], ["F", "2i", 0.4673, 0.1494, 0.4749]], "relaxed_in": "r²SCAN+rVV10", "starting_structure": "a measured one from the Crystallography Open Database"}, "values": {"filled_shells": {"N 2p": {"electrons_per_atom": 3.2, "centre_eV": -5.99, "lower_mark_eV": -10.8, "upper_mark_eV": -1.8}, "H 1s": {"electrons_per_atom": 0.7, "centre_eV": -5.66, "lower_mark_eV": -10.3, "upper_mark_eV": -2.9}, "Pd 4d": {"electrons_per_atom": 8.9, "centre_eV": -1.91, "lower_mark_eV": -5.1, "upper_mark_eV": -0.3}, "C 2p": {"electrons_per_atom": 2.9, "centre_eV": -5.0, "lower_mark_eV": -9.3, "upper_mark_eV": -1.2}, "P 3p": {"electrons_per_atom": 0.8, "centre_eV": -7.98, "lower_mark_eV": -8.2, "upper_mark_eV": -7.6}, "F 2p": {"electrons_per_atom": 5.6, "centre_eV": -4.87, "lower_mark_eV": -8.2, "upper_mark_eV": -2.9}}, "shares_within_0.3_eV_of_the_valence_band_top_percent": {"C 2p": 67, "Pd 4d": 20, "N 2p": 12, "H 1s": 1, "the rest": 1}, "shares_within_0.3_eV_of_the_conduction_band_bottom_percent": {"C 2p": 50, "N 2p": 27, "H 1s": 7, "the rest": 15}, "shares_of_the_highest_filled_state_percent": {"C 2p": 63, "Pd 4d": 23, "N 2p": 12, "H 1s": 1, "the rest": 1}, "shares_of_the_lowest_empty_state_percent": {"C 2p": 49, "N 2p": 27, "H 1s": 8, "the rest": 16}}, "ground_state": {"method": "r²SCAN+rVV10", "program": "our DFT code", "energy_above_hull_meV_per_atom": 193, "magnetic_order": "none"}, "notes_on_the_results": {"notes": ["What a shell has below the lowest energy that is counted, as in the 2s bands of N, O and F, is left out, so its count can be short. That limit may run through a band here, so the marks and centres of N 2p and H 1s may depend on it.", "The remaining notes are on the crystal's structure and ground state.", "Its volume ends 10% smaller than in the measured structure from which it began. The calculation leaves out thermal and zero-point expansion."]}, "run_times": {"this_property": ["Our DFT code, r²SCAN+rVV10 single point with density of states (77 atoms, 36 k-points, 336-point k-mesh for the density of states): 7.5 min on 16 vCPUs (Intel Xeon)."]}}